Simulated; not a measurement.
{"formula": "MnSb2O4", "space_group": "P4_2/mbc", "property": "refractive index and optical absorption", "method": {"name": "r²SCAN+U by independent particles, moved to HSE06's gap, without excitons, local fields, phonons or spin–orbit coupling", "program": "dft", "known_error": "We have no test on magnets, and in our tests on 54 other crystals with direct gaps over 1.2 eV, it missed the refractive index measured below the gap by 3% on average."}, "notes": ["In a magnet one shift for all transitions is crude, and those within an ion's own shell, which colour many such crystals, are missing. If p, d or f levels of Sb form a band edge, spin–orbit coupling mixes them, which can brighten a weak or forbidden transition, though not one that parity forbids, and can shrink the spread between polarisations.", "The onsets share the error of HSE06's gap. In our tests on eight chalcogenides of divalent manganese, HSE06 missed the measured gap by 0.3 eV on average, and was about 1 eV too narrow in the one oxide.", "The remaining notes are on the crystal's structure and ground state.", "In our tests on oxides of divalent Mn or Ni, the gap in r²SCAN with a U was mostly too narrow, by up to 1.8 eV.", "r²SCAN+U can choose the wrong magnetic order, or give one to a crystal that really has none."], "structure": {"cell": {"a": 8.763, "c": 6.007}, "sites": [["Mn", "4d", 0, 0.5, 0.25], ["Sb", "8h", 0.1676, 0.18, 0], ["O", "8g", 0.18, 0.68, 0.25], ["O", "8h", 0.1438, 0.3999, 0]], "relaxed_in": "r²SCAN+U (U = 1.7 eV on Mn)", "starting_structure": "a calculated one from the Materials Project"}, "values": {"refractive_index_at_long_wavelengths": 2.07, "electronic_permittivity": 4.27, "refractive_index_at_589_nm": 2.15, "refractive_index_at_589_nm_by_polarisation": {"across c": 2.13, "along c": 2.18}, "birefringence_at_long_wavelengths": 0.042, "birefringence_at_589_nm": 0.052, "abbe_number": null, "onset_of_direct_absorption_at_1_per_μm_eV": 2.89, "onset_above_band_gap_eV": 0.15, "onset_of_direct_absorption_at_10_per_μm_eV": 3.65, "direct_absorption_at_589_nm_per_μm": 0, "efficiency_of_an_ideal_solar_cell_0.5_μm_thick_by_direct_absorption_percent": 4.8}, "ground_state": {"method": "r²SCAN+U", "program": "dft", "energy_above_hull_meV_per_atom": 0, "magnetic_order": "antiferromagnetic"}, "notes_on_the_results": {"notes": ["Every transition is moved up by 0.84 eV, which makes the least direct gap 2.75 eV, as in HSE06. That is also its band gap, to within 0.02 eV.", "The transition across r²SCAN+U's least direct gap, at Γ, is weak: its Kane energy 2|p|²/m is 0.03 eV, as a mean over polarisations (0.04 across c and 0.00 along c). That is summed over the 2 transitions within about 0.03 eV of the lowest. The first transition at that point whose mean Kane energy is 1 eV or more lies 1.99 eV higher.", "Some polarisation reaches 1 per μm at 2.86 eV, and at 3.40 eV all of them do, a spread of 0.54 eV. By axis, it is first reached at 3.40 eV across c and 2.86 eV along c. In between, the strongest absorption falls back to 1.8 per μm, at 3.32 eV.", "Up to 10 eV, the mean ε₂, smoothed, has peaks of 1.0 at 3.7 eV, 5.5 at 5.6 eV, 4.4 at 7.3 eV and 4.2 at 8.9 eV.", "The mean index rises by 0.0726 from 656 to 486 nm, for an Abbe number of 15.8, which doesn't count, since the crystal absorbs at or near those wavelengths.", "Sunlight (AM1.5G) offers 3.7 mA/cm² above the band gap of 2.73 eV, of which a film 500 nm thick on a mirror, with no reflection at its front, absorbs 2.2. With only the radiative loss of a perfect absorber with that gap, a film's efficiency would be 4.8%."]}, "run_times": {"this_property": ["HSE06 single point (28 atoms, 16 k-points, spin-polarised): 59 s on 16 vCPUs (AMD EPYC).", "r²SCAN+U single point with independent-particle optics, 2 runs (28 atoms, 90 k-points, spin-polarised): 96 s (1 k-point for the optics, 62 empty bands) and 16 min (114 empty bands) on 16 vCPUs (AMD EPYC).", "Together these used 4.8 vCPU-hours."]}}